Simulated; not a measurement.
{"formula": "Nb2W3", "space_group": "I4/mmm", "property": "Bader charges", "method": {"name": "r²SCAN, with Bader's analysis of the density", "program": "our DFT code", "known_error": "In our tests on over 100 crystals, our DFT code's and VASP's mean charges of an element differed by 0.01 e in the median, and by about 0.3 e at most, in perchlorates, where our DFT code's match a calculation with all the electrons."}, "notes": ["Sites are numbered by element in the order of the structure's list, and are given only where an element's atoms differ by 0.05 e or more.", "A Bader charge is not an oxidation state: in a salt it's usually smaller, and in an alloy it also counts how the atoms share the space.", "Our own script averages the atoms' charges, and gives any maximum of the density on a bond between two like atoms of a non-metal or metalloid to those atoms.", "Electrons between the atoms, as in an electride, count as an atom's unless the density has a maximum there.", "The values leave out spin–orbit coupling."], "values": {"mean_charges_e": {"Nb": 0.71, "W": -0.48}, "charges_of_unlike_sites_e": {"W1": -0.71, "W2": -0.36}, "mean_basin_volumes_Å3": {"Nb": 14.2, "W": 18.3}}, "structure": {"cell": {"a": 3.211, "c": 16.133}, "sites": [["Nb", "4e", 0, 0, 0.4002], ["W", "2a", 0, 0, 0], ["W", "4e", 0, 0, 0.2028]], "relaxed_in": "r²SCAN", "starting_structure": "a calculated one from the Alexandria database"}, "ground_state": {"method": "r²SCAN", "program": "our DFT code", "energy_above_hull_meV_per_atom": 8, "magnetic_order": "none"}, "run_times": {"this_property": ["Our DFT code, r²SCAN single point with Bader charges (5 atoms, 1,125 k-points): 17 s on 4 vCPUs (AMD EPYC)."]}}